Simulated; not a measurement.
{"formula": "Pd12AlSn3", "space_group": "P4/mmm", "property": "orbital make-up of the electronic states", "method": {"name": "r²SCAN, with Löwdin's projections of the states", "program": "our DFT code", "known_error": "In our tests on 61 crystals, our DFT code and VASP agreed within 0.05 eV on a centre and 1 point on a share nine times in ten, but another choice of orbitals often changes a share by 10 to 60% of itself, and typically moves a centre by 0.1 eV, or by 0.3 for an early metal's d and 0.7 for a metal's p."}, "notes": ["Our DFT code projects the states on free atoms' orbitals, made orthogonal by Löwdin's method, and our own script averages over energy, so counts and shares are approximate.", "A shell's centre is the mean energy of the middle 80% of its filled states, over all its element's atoms, and its marks are the means around their 10% and 90% points. Its count includes its share of the bonds, so a formally empty shell has one too.", "Energies are from the Fermi level, and states are counted down to −12 eV, or −17 for Al 3p, Sn 5s and Sn 5p. A shell may have gaps between its marks, so its centre is a mean and needn't be a level. Weight in a distant band can pull a mark far out, and the centre too.", "Densities of states are of both spins, and are converged to about 5%, except beside narrow peaks and in dips. Those at the Fermi level are averaged over about 0.1 eV, so beside a steep edge they take in its tail.", "The rest of the states lies in shells that aren't named, such as most elements' outer s, or in no orbital, as between the atoms. Most metals' empty p shells aren't projected on, so their neighbours' counts and shares take in part of that weight.", "These states are calculated without spin–orbit coupling, which would split Sn 5p."], "structure": {"cell": {"a": 3.979, "c": 15.812}, "sites": [["Pd", "1a", 0, 0, 0], ["Pd", "1b", 0, 0, 0.5], ["Pd", "2g", 0, 0, 0.2459], ["Pd", "4i", 0, 0.5, 0.1176], ["Pd", "4i", 0, 0.5, 0.3727], ["Al", "1c", 0.5, 0.5, 0], ["Sn", "1d", 0.5, 0.5, 0.5], ["Sn", "2h", 0.5, 0.5, 0.2444]], "relaxed_in": "r²SCAN", "starting_structure": "a calculated one from the Alexandria database"}, "values": {"filled_shells": {"Pd 4d": {"electrons_per_atom": 9.3, "centre_eV": -2.7, "lower_mark_eV": -4.6, "upper_mark_eV": -0.9}, "Al 3p": {"electrons_per_atom": 1.9, "centre_eV": -3.83, "lower_mark_eV": -5.7, "upper_mark_eV": -1.3}, "Sn 5s": {"electrons_per_atom": 1.4, "centre_eV": -7.46, "lower_mark_eV": -9.4, "upper_mark_eV": -0.8}, "Sn 5p": {"electrons_per_atom": 2.4, "centre_eV": -4.19, "lower_mark_eV": -5.8, "upper_mark_eV": -1.4}}, "states_at_the_fermi_level_per_eV_per_atom": 0.53, "mean_states_per_eV_per_atom_in_ranges_from_the_fermi_level": {"−1.5 to 0 eV": 1.2, "−0.3 to 0 eV": 0.77, "0 to 0.3 eV": 0.25, "0 to 1.5 eV": 0.29}, "shares_at_the_fermi_level_percent": {"Pd 4d": 75, "Sn 5p": 7, "Sn 5s": 4, "Al 3p": 2, "the rest": 12}, "states_at_the_fermi_level_per_eV_per_atom_of_its_element": {"Pd 4d": 0.53, "Al 3p": 0.15, "Sn 5s": 0.1, "Sn 5p": 0.21}}, "ground_state": {"method": "r²SCAN", "program": "our DFT code", "energy_above_hull_meV_per_atom": 18, "magnetic_order": "none"}, "notes_on_the_results": {"notes": ["Within 1.5 eV of the Fermi level the density of states, per eV and atom and averaged over about 0.1 eV, is highest (1.88) at −1.25 eV. Within 1.5 eV of the Fermi level it is lowest (0.076) at +0.45 eV."]}, "run_times": {"this_property": ["Our DFT code, r²SCAN single point with density of states (16 atoms, 243 k-points, 1,445-point k-mesh for the density of states): 37 s on 16 vCPUs (Intel Xeon)."]}}